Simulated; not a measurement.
{"formula": "BaBiSe2F", "space_group": "P4/nmm", "property": "band gap under pressure", "method": {"name": "r²SCAN+rVV10, from cells of slightly less and more volume with the shape and atoms relaxed, at 0 K", "program": "dft", "known_error": "In our tests of r²SCAN on nine mostly stiff crystals without moments, the gap's dE/d ln V was on average 1.0 eV from the measured one and its dE/dP 7 meV per GPa, though a soft crystal's error per GPa can be many times that."}, "notes": ["The remaining notes are on the crystal's structure and ground state.", "The ground state's two gaps alone don't show whether spin–orbit coupling has inverted the bands.", "Without spin–orbit coupling, the gap in r²SCAN+rVV10 of a compound of Pb, Bi or Po can be far wider than the real one, as it is in PbTe and Bi₂Te₃.", "With spin–orbit coupling a gap in r²SCAN+rVV10 is usually too narrow, unless the bands are inverted, so it needn't be nearer the real one than the gap without."], "caution": "Some of these results are doubtful; see the notes after them.", "structure": {"origin_choice": 2, "cell": {"a": 4.263, "c": 14.737}, "sites": [["Ba", "2c", 0.25, 0.25, 0.1048], ["Bi", "2c", 0.25, 0.25, 0.6254], ["Se", "2c", 0.25, 0.25, 0.3952], ["Se", "2c", 0.25, 0.25, 0.8023], ["F", "2a", 0.75, 0.25, 0]], "relaxed_in": "r²SCAN+rVV10", "starting_structure": "a calculated one, made by putting other elements into a structure from the Materials Project or the Crystallography Open Database and relaxing it with the learned potential PET-OMat"}, "values": {"gap_slope_with_pressure_meV_per_GPa": -35.9, "gap_slope_with_log_volume_eV": 1.75, "least_direct_gap_slope_with_log_volume_eV": 1.68, "hydrostatic_bulk_modulus_GPa": 48.8}, "ground_state": {"method": "r²SCAN+rVV10", "program": "dft", "energy_above_hull_meV_per_atom": 26, "band_gap_eV": 0.86, "band_gap_with_spin_orbit_eV": 0.4, "magnetic_order": "none"}, "notes_on_the_results": {"notes": ["With 2% less and more volume (steps of 0.02 in ln V), and the shape and atoms relaxed, the pressure changes by +1.02 and −0.94 GPa, which is a bulk modulus of 48.8 GPa. Each 1% of volume changes a by 0.21% and c by 0.57%.", "The r²SCAN+rVV10 gap changes by −35 meV when squeezed and by +35 meV when stretched, so dE/d ln V is 1.75 eV and dE/dP is −35.9 meV per GPa.", "The least direct gap changes by −33 meV when squeezed and by +34 meV when stretched, so its dE/d ln V is 1.68 eV and its dE/dP is −34.4 meV per GPa.", "Its elastic constants didn't settle whether the structure is mechanically stable, and these results are for it with its symmetry kept.", "Spin–orbit coupling more than halves the gap in r²SCAN+rVV10, so these values, which leave it out, may be far off."]}, "run_times": {"this_property": ["r²SCAN+rVV10 relaxation in a fixed cell, 7 runs (10 atoms, 144 k-points): from 8 s (1 step) to 19 s (5 steps) on 16 vCPUs (AMD EPYC), summing to 91 s.", "r²SCAN+rVV10 single point with band energies, 3 runs (10 atoms, 100 k-points, bands at 30 k-points): 16 to 17 s each on 4 vCPUs (AMD EPYC), summing to 50 s.", "Together these used 28 vCPU-minutes."]}}